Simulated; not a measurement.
{"formula": "Ac2ScCrO6", "space_group": "P2_1/c", "property": "orbital make-up of the electronic states", "method": {"name": "r²SCAN+U (U = 1 eV on Cr), with Löwdin's projections of the states", "program": "our DFT code", "known_error": "In our tests on eleven compounds of Cr to Ni, VASP's U, which acts on other orbitals than our DFT code's, gave the d states 1 to 9 points more of the valence edge, in one made the lowest empty state another band's, and moved the d states' centre up by up to 0.4 eV and the anion's p down by up to 0.6 in the five where those were compared, while another choice of orbitals often changes a share by 10 to 60% of itself."}, "notes": ["Our DFT code projects the states on free atoms' orbitals, made orthogonal by Löwdin's method, and our own script averages over energy, so counts and shares are approximate.", "A shell's centre is the mean energy of the middle 80% of its filled states, over all its element's atoms, and its marks are the means around their 10% and 90% points. Its count includes its share of the bonds, so a formally empty shell has one too.", "What a shell has below the lowest energy that is counted, as in the 2s bands of N, O and F, is left out, so its count can be short.", "Energies are from the valence-band top, and states are counted down to −12 eV. A shell may have gaps between its marks, so its centre is a mean and needn't be a level. Weight in a distant band can pull a mark far out, and the centre too.", "The U lowers the filled states of the shell that it acts on and raises the empty ones, so these figures depend on its size.", "The shares of the highest filled and the lowest empty state are means over any states that are degenerate with them. Those within 0.3 eV can differ, since a flatter band nearby can outweigh that state.", "The rest of the states lies in shells that aren't named, such as most elements' outer s, or in no orbital, as between the atoms. Most metals' empty p shells aren't projected on, so their neighbours' counts and shares take in part of that weight.", "The d shells of Sc and Ac are wide enough to take in part of the neighbours' states, so their weight in the filled states can be too high.", "The f shell of Ac is empty in the free atom, so its count is mixed in from other states, and its weight in the filled states depends much on the projection.", "The values leave out spin–orbit coupling.", "The remaining notes are on the crystal's structure and ground state.", "In our tests on oxides, the gap in r²SCAN with a U missed measured ones by 0.5 eV on average, and was about as often too wide as too narrow.", "r²SCAN+U can choose the wrong magnetic order, or give one to a crystal that really has none."], "structure": {"cell": {"a": 5.724, "b": 5.676, "c": 9.85, "beta": 125.38}, "sites": [["Sc", "2a", 0, 0, 0], ["Cr", "2d", 0.5, 0, 0.5], ["Ac", "4e", 0.2546, 0.0102, 0.7507], ["O", "4e", 0.194, 0.0048, 0.2555], ["O", "4e", 0.2758, 0.7319, 0.033], ["O", "4e", 0.3017, 0.2415, 0.0328]], "relaxed_in": "r²SCAN+U (U = 1 eV on Cr)", "starting_structure": "a calculated one from the Alexandria database"}, "values": {"filled_shells": {"Sc 3d": {"electrons_per_atom": 1.2, "centre_eV": -3.5, "lower_mark_eV": -4.7, "upper_mark_eV": -1.9}, "Cr 3d": {"electrons_per_atom": 4.1, "centre_eV": -2.1, "lower_mark_eV": -4.5, "upper_mark_eV": -0.2}, "Ac 6d": {"electrons_per_atom": 1.1, "centre_eV": -3.38, "lower_mark_eV": -4.7, "upper_mark_eV": -1.6}, "Ac 5f": {"electrons_per_atom": 0.4, "centre_eV": -2.89, "lower_mark_eV": -4.7, "upper_mark_eV": -1.5}, "O 2p": {"electrons_per_atom": 4.8, "centre_eV": -2.9, "lower_mark_eV": -4.5, "upper_mark_eV": -1.5}}, "shares_within_0.3_eV_of_the_valence_band_top_percent": {"Cr 3d": 61, "O 2p": 32, "Ac 6d": 3, "Sc 3d": 1, "Ac 5f": 1, "the rest": 3}, "shares_within_0.3_eV_of_the_conduction_band_bottom_percent": {"Cr 3d": 57, "Sc 3d": 21, "O 2p": 9, "Ac 6d": 4, "Ac 5f": 2, "the rest": 7}, "shares_of_the_highest_filled_state_percent": {"Cr 3d": 60, "O 2p": 34, "Ac 6d": 2, "Ac 5f": 1, "the rest": 2}, "shares_of_the_lowest_empty_state_percent": {"Cr 3d": 55, "Sc 3d": 24, "O 2p": 7, "Ac 6d": 6, "Ac 5f": 1, "the rest": 6}}, "ground_state": {"method": "r²SCAN+U", "program": "our DFT code", "energy_above_hull_meV_per_atom": 0, "magnetic_order": "antiferromagnetic"}, "run_times": {"this_property": ["Our DFT code, r²SCAN+U single point with density of states (40 atoms, 3×3×3 k-mesh, 7×7×7 k-mesh for the density of states, spin-polarised): 6.8 min on 16 vCPUs (Intel Xeon)."]}}